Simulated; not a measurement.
{"formula": "U2N3", "space_group": "Ia-3", "property": "electric field gradients and quadrupole couplings", "method": {"name": "r²SCAN", "program": "dft", "known_error": "In our tests on 74 crystals, none a known magnet or with a U, 83 quadrupole couplings lay typically 10% from the measured ones, but small ones can be far off, and in four salts with nearly degenerate d orbitals Fe's Mössbauer splittings were mostly 1.6 to 3 times too large."}, "notes": ["The gradients are for atoms at rest. Vzz is the tensor's principal value of largest size. A coupling is the size of eQVzz/h, for the isotope's tabulated quadrupole moment Q (Stone, IAEA, INDC(NDS)-0833, 2021). A site's number counts its element's sites in the structure's order.", "Spin–orbit coupling is left out, which can move the gradients at and beside U. In our tests it moved some heavy elements' by next to nothing, and Bi's in Bi₂Se₃ by over half.", "The gradients are those of the magnetic state, whose order, uneven filling of the orbitals or slight distortion can give a site a gradient or an asymmetry that the structure's symmetry forbids. Where it makes a site's atoms differ, the largest is given. An NQR line leaves out the hyperfine field of that order, which would split it.", "The remaining notes are on the crystal's structure and ground state.", "A partly filled 5f shell has several states in r²SCAN, and a calculation can end in one that is up to 0.1 eV per atom above the lowest, with another gap and another ranking of the magnetic orders. In our tests, r²SCAN's volumes for metals with moments on uranium ran from 4% too small to 7% too large. In our tests against measurement, r²SCAN bound U₂N₃ too strongly, by 0.12 to 0.15 eV per atom, though it had UN's formation energy right.", "DFT can miss strong correlation in the 5f bands of uranium, so the real states at the Fermi level may be quite different.", "r²SCAN can give a metal moments that are too large, or that the real one lacks, and can choose the wrong order."], "caution": "The crystal's structure or ground state is in some doubt; see the notes after the results.", "structure": {"cell": {"a": 10.723}, "sites": [["U", "8a", 0, 0, 0], ["U", "24d", 0.2722, 0, 0.25], ["N", "48e", 0.1026, 0.1337, 0.6302]], "relaxed_in": "r²SCAN", "starting_structure": "a measured one from the Crystallography Open Database"}, "values": {"sites": {"U1": {"Vzz_1e21_V_per_m2": null}, "U2": {"Vzz_1e21_V_per_m2": null}, "N": {"Vzz_1e21_V_per_m2": -0.73, "asymmetry": 0.54, "Vzz_axis": "at 19° to its shortest bond (to U)", "isotope": "14N", "quadrupole_coupling_size_MHz": 0.361, "highest_NQR_line_MHz": 0.319}}}, "ground_state": {"method": "r²SCAN", "program": "dft", "energy_above_hull_meV_per_atom": 0, "magnetic_order": "ferromagnetic"}, "notes_on_the_results": {"notes": ["In 10²¹ V/m², Vzz comes out as +63.3 (asymmetry 0.00) at U1 and −30.6 (asymmetry 0.67) at U2. That isn't given as a value, since the f shell may be partly filled, and this calculation can't be relied on for which of its orbitals are filled.", "By Löwdin's projections, N's p orbital along the axis of Vzz holds 1.31 electrons, and the two across it 1.32 each on average. These counts move charge from anions to cations, so they compare only between sites with like neighbours, and to about 0.03 electron. In our tests an imbalance of under 0.2 electron followed the gradient poorly.", "The remaining notes are on the crystal's structure and ground state.", "The ground state's moments on uranium are the spins alone, without the orbital moments that spin–orbit coupling brings. The real moments on uranium, and their order, may be quite different, and in many such metals they vanish."]}, "run_times": {"this_property": ["r²SCAN single point with electric field gradients, 2 runs (40 atoms, spin-polarised): 2.8 min (5×5×5 k-mesh) and 6.1 min (6×6×6 k-mesh) on 16 vCPUs (Intel Xeon).", "r²SCAN single point (40 atoms, 256 k-points, spin-polarised): 8.3 min on 16 vCPUs (Intel Xeon).", "Together these used 4.6 vCPU-hours."]}}